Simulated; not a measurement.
{"formula": "HfB2O5", "space_group": "P2_1/c", "property": "the elastic constants, and the bulk, shear and Young's moduli", "method": {"name": "small strains, starting from the crystal as relaxed in LDA", "program": "our DFT code", "run_in": "LDA", "as_run": ["Our DFT code strained the relaxed crystal, in LDA."], "in_general": "The cell is strained slightly along each independent direction, its atoms are relaxed, and the elastic constants are read from the stresses, in the ground state's own method and magnetic order. The moduli are Hill's means for a dense polycrystal at 0 K. They say how a perfect crystal gives at first, and nothing of when it yields or breaks. Our DFT code, VASP or ABINIT gives the forces and stresses, and our own scripts fit the constants to them. Outside our DFT code they also relax the atoms, and they correct VASP's stress for its cutoff."}, "notes": ["Our DFT code strained the relaxed crystal, in LDA."], "values": {"bulk_modulus_in_GPa": 247, "shear_modulus_in_GPa": 151, "Young's_modulus_in_GPa": 376}, "structure": {"cell": {"a": 4.338, "b": 6.84, "c": 8.888, "beta": 90.76}, "sites": [["Hf", "4e", 0.0014, 0.1127, 0.1709], ["B", "4e", 0.4628, 0.0869, 0.6664], ["B", "4e", 0.4742, 0.7285, 0.5767], ["O", "4e", 0.2127, 0.5909, 0.8207], ["O", "4e", 0.2326, 0.5954, 0.5319], ["O", "4e", 0.3019, 0.1554, 0.8077], ["O", "4e", 0.3288, 0.6057, 0.1507], ["O", "4e", 0.3447, 0.2216, 0.5542]], "relaxed_in": "LDA", "starting_structure": "a calculated one from the Materials Project"}, "notes_on_the_results": {"notes": ["Elastic constants in GPa (atoms relaxed under strains of about 1%, x along a and y in the plane of a and b): C₁₁ = 425, C₁₂ = 157, C₁₃ = 118, C₂₂ = 479, C₂₃ = 163, C₃₃ = 469, C₄₄ = 159, C₅₅ = 146, C₆₆ = 144, C₁₅ = −29.9, C₂₅ = −2.1, C₃₅ = −30.5, C₄₆ = −10.6.", "A polycrystal, by Hill's mean: bulk modulus 247 GPa, shear modulus 151 GPa, Young's modulus 376 GPa, Poisson's ratio 0.25."]}, "run_times": {"this_calculation": ["Our DFT code, LDA relaxation in a fixed cell for the elastic constants, 9 runs (32 atoms, 72 k-points): from 10 s to 33 s (both of those: 5 steps) on 16 vCPUs, summing to 2.9 min."]}}